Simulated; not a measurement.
{"material": "amorphous Al₅₂Si₃₀Y₁₈ oxynitride with 13% N", "nominal_atomic_percent": {"Al": 20.4, "N": 7.9, "O": 52.87, "Si": 11.77, "Y": 7.06}, "how_its_cells_were_made": "The learned potential PET-MAD-S 1.6 cooled 6 melts of about 102 atoms (starting temperature 3500 to 4300 K) at 76 to 95 K/ps, with its pressure corrected to DFT's, to 45% of their starting temperature, and then to 300 K in a few ps. VASP, in r²SCAN+rVV10 without spin, then relaxed each glass's atoms and volume at 0 K. Springs kept the hot anions from pairing. So fast a quench leaves more disorder than a real glass has, and the composition may really crystallise or unmix.", "cell": "Number 3 of 6. One cell's values scatter about the glass's.", "atoms_in_the_cell": {"Al": 21, "N": 8, "O": 54, "Si": 12, "Y": 7}, "structure": {"method": "A learned potential's quench, last relaxed in r²SCAN+rVV10 by our DFT code.", "cubic_cell_side_angstrom": 10.677, "positions_angstrom": {"Al": [[2.25, 5.81, 1.23], [8.14, 5.31, 0.03], [8.53, 7.28, 5.38], [1.51, 1.19, 4.26], [2.16, 3.78, 5.28], [3.6, 9.26, 4.74], [4.87, 7.32, 2.34], [4.86, 4.93, 0.28], [9.27, 6.37, 8.14], [10.19, 5.03, 5.32], [9.27, 10.15, 4.84], [3.16, 9.39, 9.68], [10.28, 2.07, 6.42], [0.58, 7.72, 6.36], [9.09, 9.38, 1.71], [7.57, 2.68, 10.35], [9.56, 8.98, 9.51], [0.74, 3.87, 2.38], [9.49, 2.39, 3.7], [4.21, 1.52, 5.89], [4.54, 9.7, 1.29]], "N": [[10.25, 1.03, 4.67], [2.68, 0.18, 8.7], [6.41, 5.78, 10.16], [0.44, 6.74, 7.94], [4.45, 4.35, 9.27], [0.78, 1.5, 10.42], [0.77, 6.4, 5.04], [9.27, 5.06, 9.36]], "O": [[6.93, 7.72, 5.89], [7.8, 3.83, 0.97], [6.9, 3.33, 8.86], [8.42, 2.45, 6.19], [8.49, 7.87, 8.62], [9.96, 10.45, 8.69], [8.37, 9.86, 3.22], [3.04, 5.06, 4.34], [0.0, 5.46, 2.21], [6.05, 5.52, 7.37], [5.38, 9.52, 5.03], [0.41, 8.39, 10.14], [9.05, 5.94, 6.39], [2.15, 6.96, 2.68], [7.69, 10.29, 5.63], [2.1, 4.1, 1.4], [3.58, 10.57, 6.26], [4.02, 6.22, 1.13], [9.76, 8.57, 5.56], [4.95, 0.7, 2.0], [8.36, 6.38, 1.41], [9.24, 4.1, 4.11], [2.8, 7.87, 9.03], [5.05, 3.51, 1.42], [2.85, 9.56, 0.71], [1.49, 9.12, 6.82], [5.84, 8.43, 1.34], [8.36, 9.17, 0.16], [5.7, 6.25, 3.42], [4.03, 8.88, 2.92], [10.22, 2.5, 2.0], [6.17, 9.6, 7.72], [2.09, 10.09, 4.25], [7.65, 2.12, 3.67], [3.17, 4.35, 6.75], [6.44, 4.07, 4.96], [4.91, 9.73, 10.07], [10.19, 8.09, 2.26], [3.32, 7.5, 5.06], [8.68, 6.56, 3.81], [6.18, 1.59, 10.68], [1.02, 3.2, 3.96], [8.79, 1.49, 10.28], [3.0, 2.19, 4.89], [0.44, 3.8, 6.3], [5.88, 1.56, 5.35], [1.26, 1.14, 6.53], [3.63, 1.67, 10.63], [10.22, 2.32, 8.19], [1.53, 6.0, 10.29], [2.28, 2.9, 8.77], [10.4, 10.5, 1.52], [4.44, 2.24, 7.49], [1.69, 1.07, 2.4]], "Si": [[6.08, 4.76, 8.77], [2.3, 1.52, 9.68], [10.06, 1.23, 9.36], [4.89, 1.98, 0.94], [1.31, 7.29, 9.31], [2.24, 6.48, 4.28], [3.63, 3.56, 8.08], [9.59, 6.61, 2.44], [6.55, 9.27, 6.19], [7.16, 2.63, 5.23], [0.45, 1.25, 1.39], [2.1, 10.57, 7.09]], "Y": [[5.44, 0.73, 8.76], [7.29, 4.74, 2.98], [1.54, 9.21, 2.33], [5.02, 5.76, 5.52], [6.6, 8.11, 9.89], [6.48, 0.15, 3.6], [0.52, 4.4, 8.73]]}}, "density": {"method": "The volume that VASP's r²SCAN+rVV10 gave after the learned potential's quench.", "known_error": "It was 4% from the measured density (root mean square) in 45 oxide glasses and dense films.", "g_per_cm3": 3.41}, "thermal_conductivity": {"method": "Calculated by the harmonic theory of Allen and Feldman, in r²SCAN+rVV10 without spin, by our plane-wave PAW DFT code. That relaxed the cell's atoms again at its volume, to 0.003 eV/Å, and found its force constants by perturbation theory, at 500 eV and Γ. They were interpolated to 4×4×4 wavevectors, with the long-ranged forces of the Born charges. A mode's diffusivity sums its couplings to the others by the heat flux, and we gave that sum's delta function a Gaussian's standard deviation of 1.4 meV, which is four spacings of the lower half of the modes. The modes have Bose–Einstein statistics, and the structure is frozen at every temperature. Anharmonicity, the long free paths of sound waves, any electrons' heat and a film's interfaces are left out.", "known_error": "It usually reads low, and it failed its check on films. For about 55 bulk oxide glasses at room temperature, it gave a median 0.8 of the measured value, and 0.65 to 1.1 for eight in ten. About a quarter of those were measured as diffusivities, which we multiplied by our own heat capacities. For 19 oxide and nitride films the median was 0.8 too, but that range was 0.5 to 1.6, and it predicted the changes between one laboratory's films no better than assuming none. In–Zn and In–Ga–Zn oxides read 0.45 to 0.75, and no oxide of Hf or Zr could be checked. Other temperatures are nearly unchecked, and the cold values can be much lower still, as Si₃N₄'s was at 100 K.", "at_300_k_w_per_m_k": 1.05, "along_x_y_and_z_at_300_k_w_per_m_k": [1.0, 1.09, 1.05], "by_temperature_w_per_m_k": {"100 K": 0.459, "150 K": 0.68, "200 K": 0.843, "250 K": 0.96, "300 K": 1.05, "400 K": 1.16, "500 K": 1.22, "600 K": 1.27}}, "dielectric_response": {"method": "Perturbation theory in r²SCAN+rVV10 by our DFT code, on a shifted 2×2×2 mesh, with the ions' part from the harmonic modes at Γ. One soft mode can dominate that part in a cell.", "known_error": "These weren't themselves checked against measurements. In 356 oxide cells both constants were a median 2% above those of a method in VASP, whose static constant erred by about 25% against measured oxides. That one was 1.6 to 1.8 times too high for five of nine films with much La or Zr, and only 0.4 to 0.6 of the four highest measured constants, those of Nb₂O₅, SrTa₂O₆, LaLuO₃ and a bismuth borate.", "electronic_dielectric_constant": 3.06, "static_dielectric_constant": 11.3, "mean_born_charges_e": {"Al": 2.73, "N": -2.21, "O": -1.91, "Si": 3.14, "Y": 3.66}}, "run_times": ["r²SCAN+rVV10 relaxation, perturbation theory with a field and Allen–Feldman sums in our DFT code (102 atoms): 439 s on 16 vCPUs (AMD EPYC)."]}